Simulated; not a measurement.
{"film": "hydrogenated amorphous silicon carbide (SiC:H) with 42% H", "guest": "Pb", "method": "Plane-wave PAW DFT in our DFT code, at Γ, in fixed periodic cells with one added atom of the guest. Many starts were proposed by a learned potential, and r²SCAN found every structure here, with a cutoff of 330 eV, coarse grids and a held total spin. Energies are single points at those structures, with a free spin and the program's search for lower electronic states, in r²SCAN, r²SCAN+rVV10 and PBEsol at 570 eV, and in HSE06 and DD-PBE0 at 510 eV. (The cutoffs are smooth, and the program's warnings quote their upper ends, 10% higher.) Another method may prefer another site, spin or path than r²SCAN's. DD-PBE0 is PBE0 with 1/ε∞ of exact exchange, here 0.24. A full shell with a wide gap was tested for a magnetic state only in r²SCAN. There is no spin–orbit coupling, and no thermal or zero-point term. A cell's highest filled and lowest empty Kohn–Sham levels are given where they lie at the guest, shifted for its images, which can put them outside the gap.", "cells": "The film is modelled by 5 periodic cells, with no surface, which were chosen from 12 for a low energy and a wide gap. Each was built from chosen groups, with no dangling bond, by Wooten, Winer and Weaire's bond switching on our own rough springs, at a chosen 1.95 g/cm³, so its chemistry is assumed, and a deposited film has more defects. The learned potential PET-MAD-S 1.6 then relaxed each, with or without a brief anneal, and kept whichever of 70 or more local disturbances lowered it, and r²SCAN+rVV10 relaxed it to zero stress. This record uses 3 of them.", "check_against_measurements": "We found no measured energy of solution or charge level to check these against. Ten ions' bonds in silica, two silicate glasses and As₂Se₃ were a mean of 3.7% from those in X-ray absorption, and mostly too long, which missed our mark of 3%. The measured ions have compensating charges nearby, which these lack, and six are in a glass of another composition.", "known_errors": "Cells scatter by a median 0.14 eV, and in 10 trials another seed's first search moved the stablest energy by a mean of 0.15 eV (each about 6% of a typical one), and at worst by 0.65 eV. In cells four times as large, 9 energies at charge +1 moved by a mean of 0.02 eV (about 1%), 16 at +2 by 0.10 eV (2%), and 10 at higher charges by 0.25 eV (5%), and at worst by 0.53 eV. About a tenth of charged sites have a potential that is centred away from the guest, and can be further off. VASP's r²SCAN, at the same structures, differed from 21 energies of solution by a mean of 0.04 eV (1.5%). A search twice as hard found a site over 0.1 eV lower for 16 of 81 charges, and ended that much higher for 3. Real films have rarer and deeper sites, and other defects, than a few small cells do, and their density may differ.", "film_alone": {"atoms_in_a_cell": {"Si": 40, "C": 44, "H": 60}, "density_g_per_cm3": 1.98, "r²SCAN_permittivity_at_Γ_as_a_median_of_three_cells": {"static": 5.76, "optical": 4.25}, "gap_at_Γ_eV": {"r²SCAN": 3.09, "r²SCAN+rVV10": 3.06, "PBEsol": 2.67, "HSE06": 3.7, "DD-PBE0": 4.37}}, "definitions": "An energy of solution is that of moving one atom from its own crystal (fcc Pb, relaxed in each semilocal method on a dense mesh), or from the vacuum, to the lowest site found in a cell. Any electrons go to or from the middle of that method's gap. A real contact sets another Fermi level, and each eV higher adds the charge × 1 eV, so a negative energy needn't mean that the metal dissolves. A charge is the whole cell's, and needn't be the guest's oxidation state. Its images are corrected by Kumagai and Oba's scheme. Charges from 0 to +3 were tried. A learned potential relaxed over 100 starts in a cell, in its voids and its bonds, and at each charge r²SCAN relaxed the lowest few and some others. In cell 3 r²SCAN also started from low sites found there for Tl. The guest replaces no atom, so a slow reaction with the film could end lower. A charge has values only if r²SCAN leaves no loose electron, hole or spin in the film in at least half of the cells, though the film's own bonds may take up or give a pair of electrons. A level under 0 or over the gap lies in a band. Two of the film's atoms count as bonded up to 0.33 Å over their covalent radii's sum, unless both are Si, Ge, B or P and they share two or more N, O or C neighbours. A bond is listed as broken or made only if their distance also changes by over 0.5 Å, and a metal's contacts with metals, Si or Ge aren't listed.", "stablest_charge_at_mid-gap": {"r²SCAN": "0", "r²SCAN+rVV10": "0", "PBEsol": "0", "HSE06": "0", "DD-PBE0": "0"}, "its_mean_energy_of_solution_eV": {"from_its_crystal": {"r²SCAN": 1.99, "r²SCAN+rVV10": 1.83, "PBEsol": 1.96}, "from_the_free_atom": {"r²SCAN": -0.83, "r²SCAN+rVV10": -1.27, "PBEsol": -1.39, "HSE06": -0.59, "DD-PBE0": -0.59}}, "references'_moments_μB": {"the_free_atom": 2.0}, "mean_charge_levels_over_the_valence_edge_eV": {"r²SCAN": {"+2/+1": -0.03, "+1/0": 0.57}, "r²SCAN+rVV10": {"+2/+1": -0.03, "+1/0": 0.57}, "PBEsol": {"+2/+1": 0.1, "+1/0": 0.39}, "HSE06": {"+2/+1": 0.4, "+1/0": 0.91}, "DD-PBE0": {"+2/+1": 0.73, "+1/0": 1.24}}, "methods_agree_on": {"the_stablest_charge": true, "the_sign_from_its_crystal": true, "the_sign_from_the_free_atom": true}, "by_charge": {"0": {"mean_from_its_crystal_eV": {"r²SCAN": 1.99, "r²SCAN+rVV10": 1.83, "PBEsol": 1.96}, "mean_from_the_free_atom_eV": {"r²SCAN": -0.83, "r²SCAN+rVV10": -1.27, "PBEsol": -1.39, "HSE06": -0.59, "DD-PBE0": -0.59}, "r²SCAN_lowest_sites": {"cell 1": {"from_its_crystal_eV": 2.09, "film's_bonds_changed": {"broken": {"C–H": 1}}, "neighbours_Å": "H 1.84, H 2.29, C 2.48", "cell's_moment_μB": 0, "lowest_empty_level": {"over_the_film's_valence_edge_eV": 2.47, "share_on_the_guest": 0.36}, "atoms_within_3.6_Å_of_the_guest_xyz": "H -1.50 -0.79 0.72; H 0.30 -2.25 0.26; C 1.13 -0.51 2.14; H -2.50 1.19 -0.14; H -1.69 -0.74 -2.16; Si 0.52 -2.25 1.80; H 0.76 0.18 -2.87; H -1.82 0.62 2.32; H 0.96 2.27 -1.90; H -1.07 2.19 2.06; H 2.82 0.87 -1.28; H 2.61 1.93 0.12; Si 2.91 -0.04 1.60; C -1.23 1.40 2.80; H 3.25 -0.90 0.45; H 0.89 2.97 1.49; Si 0.39 0.66 3.42; C -2.79 -0.73 -2.13"}, "cell 2": {"from_its_crystal_eV": 1.86, "film's_bonds_changed": {"broken": {"Si–C": 1}}, "neighbours_Å": "C 2.29, Si 2.67, Si 2.96", "cell's_moment_μB": 0, "atoms_within_3.6_Å_of_the_guest_xyz": "C -0.09 -0.31 -2.27; H 1.45 -1.78 -0.60; H -2.23 -1.00 0.01; H -1.85 1.18 -1.08; H 1.35 -0.93 2.02; Si 2.56 0.55 0.50; H -0.60 -2.46 0.85; H -1.13 -0.55 -2.46; H -0.04 2.64 -0.84; H 0.19 2.51 1.20; H 0.55 -1.12 -2.63; Si -1.96 0.12 2.22; Si 0.38 1.33 -2.98; C -0.38 0.76 3.23; C 0.46 2.80 -1.79; Si 0.79 2.13 2.53; Si -1.41 -2.29 2.11; C 2.13 -2.62 -0.71; Si -2.63 2.24 -0.40; C -3.27 -1.32 -0.11; Si 0.73 -0.78 3.36"}, "cell 3": {"from_its_crystal_eV": 2.01, "film's_bonds_changed": {"broken": {"Si–H": 1}}, "neighbours_Å": "H 1.85, H 2.19, Si 2.77", "cell's_moment_μB": 0, "lowest_empty_level": {"over_the_film's_valence_edge_eV": 2.31, "share_on_the_guest": 0.32}, "atoms_within_3.6_Å_of_the_guest_xyz": "H 0.64 -0.29 -1.71; H 2.08 0.56 0.37; Si 0.77 -2.56 0.70; H -1.98 1.50 1.42; H -1.59 -1.92 -1.49; H -2.31 -1.84 0.62; H -0.60 -0.32 3.14; H 1.33 2.96 0.41; H 2.20 -2.22 -1.17; H -0.14 3.25 -0.92; H 0.62 -2.07 -2.64; H 0.34 2.51 -2.38; Si 3.12 1.56 -0.17; C -2.74 1.06 2.07"}}}, "+1": {"mean_from_its_crystal_eV": {"r²SCAN": 2.96, "r²SCAN+rVV10": 2.79, "PBEsol": 2.91}, "mean_from_the_free_atom_eV": {"r²SCAN": 0.14, "r²SCAN+rVV10": -0.31, "PBEsol": -0.44, "HSE06": 0.36, "DD-PBE0": 0.35}, "r²SCAN_lowest_sites": {"cell 1": {"from_its_crystal_eV": 2.89, "charge_correction_in_that_eV": 0.28, "film's_bonds_changed": "none", "neighbours_Å": "H 2.18, H 2.19", "cell's_moment_μB": 1.0, "guest's_Hirshfeld_moment_μB": 0.62, "atoms_within_3.6_Å_of_the_guest_xyz": "H 1.16 0.80 1.66; H 1.25 0.17 -1.80; H -2.23 -1.11 0.05; H 1.39 2.05 -0.39; H -0.88 0.16 2.41; H 0.92 -2.13 1.36; H -0.93 1.61 -2.05; H 2.91 -0.21 0.27; H -1.53 2.61 -0.27; H -1.46 -1.52 2.30; H -2.80 1.41 -0.07; C -0.96 -0.79 2.95; Si 1.30 1.13 -2.98; H 0.99 -1.90 -2.70; H 3.06 -1.26 -1.13; H -2.10 -0.07 -2.81; C -0.40 1.88 -2.97; Si 2.53 0.67 2.38; C -2.61 2.47 -0.20"}, "cell 2": {"from_its_crystal_eV": 3.1, "charge_correction_in_that_eV": 0.25, "film's_bonds_changed": {"broken": {"Si–C": 1}}, "neighbours_Å": "C 2.27, H 2.34, H 2.35, Si 2.79, Si 3.08", "cell's_moment_μB": 1.0, "guest's_Hirshfeld_moment_μB": 0.26, "atoms_within_3.6_Å_of_the_guest_xyz": "C -0.16 -0.32 -2.24; H -1.81 1.17 -0.92; H 1.45 -1.77 -0.53; H -2.25 -1.06 0.08; H 1.33 -0.95 2.08; H -0.61 -2.47 0.90; H -1.21 -0.53 -2.42; H -0.11 2.66 -0.81; Si 2.65 0.56 0.63; H 0.18 2.48 1.26; H 0.45 -1.15 -2.59; Si -2.01 0.10 2.33; Si 0.35 1.32 -2.95; C 0.43 2.78 -1.75; C -0.41 0.74 3.29; C 2.11 -2.63 -0.63; Si 0.74 2.12 2.60; Si -1.42 -2.32 2.16; Si -2.65 2.23 -0.29; C -3.29 -1.35 -0.04; C 3.04 1.67 -0.85; Si 0.71 -0.80 3.42"}, "cell 3": {"from_its_crystal_eV": 2.88, "charge_correction_in_that_eV": 0.28, "film's_bonds_changed": "none", "neighbours_Å": "H 2.14, H 2.29", "cell's_moment_μB": 1.0, "guest's_Hirshfeld_moment_μB": 0.69, "highest_filled_level": {"over_the_film's_valence_edge_eV": -0.33, "share_on_the_guest": 0.45}, "lowest_empty_level": {"over_the_film's_valence_edge_eV": 1.02, "share_on_the_guest": 0.38}, "atoms_within_3.6_Å_of_the_guest_xyz": "H 0.21 -1.42 1.58; H 1.93 0.43 1.14; H -1.57 -2.06 -0.52; H 0.56 -2.23 -1.70; H 0.34 2.40 -1.54; H -0.17 3.04 -0.01; H -1.85 1.06 2.19; H 2.10 -2.39 -0.22; H 2.43 1.33 -1.67; H 1.28 2.82 1.36; Si 0.76 -2.88 1.70; H -2.35 -1.99 1.55; Si 3.07 1.40 0.73; C 0.13 3.34 -1.02; H -2.33 -1.55 -2.20"}}}, "+2": {"mean_from_its_crystal_eV": {"r²SCAN": 4.53, "r²SCAN+rVV10": 4.35, "PBEsol": 4.15}, "mean_from_the_free_atom_eV": {"r²SCAN": 1.72, "r²SCAN+rVV10": 1.25, "PBEsol": 0.8, "HSE06": 1.8, "DD-PBE0": 1.81}, "r²SCAN_lowest_sites": {"cell 1": {"from_its_crystal_eV": 4.37, "charge_correction_in_that_eV": 1.14, "film's_bonds_changed": "none", "neighbours_Å": "H 2.11, H 2.12, H 2.13", "cell's_moment_μB": 0, "atoms_within_3.6_Å_of_the_guest_xyz": "H 1.12 0.44 1.73; H 1.24 -0.21 -1.71; H 1.18 1.74 -0.37; H -1.00 1.28 -1.95; H -1.33 2.23 0.25; H -0.94 -0.18 2.50; H -2.28 -1.45 0.10; H -2.59 0.93 0.20; H 2.85 -0.56 0.32; H 0.81 -2.51 1.38; C -2.38 1.99 0.04; C -0.44 1.50 -2.86; Si 1.26 0.76 -2.93; H 0.62 2.80 1.62; H -1.51 -1.84 2.31; C -1.03 -1.14 3.00; H -2.19 -0.34 -2.70; Si 2.50 0.29 2.47; H -2.58 2.27 -0.99; H 0.94 -2.27 -2.61"}, "cell 2": {"from_its_crystal_eV": 4.72, "charge_correction_in_that_eV": 1.11, "film's_bonds_changed": "none", "neighbours_Å": "H 2.31, H 2.31, H 2.34", "cell's_moment_μB": 0, "atoms_within_3.6_Å_of_the_guest_xyz": "H -0.48 -0.01 -2.26; H -2.15 0.59 -0.63; H 0.94 -1.84 1.10; H 2.11 1.17 -0.71; H 1.60 1.40 1.40; H -0.01 2.27 1.18; H -0.42 -2.71 -0.65; C -0.79 2.71 0.57; Si -2.32 1.64 0.49; C 1.87 0.64 2.13; Si 2.16 -1.17 1.72; H -0.34 -1.06 2.82; H 1.20 -2.53 -1.34; C 0.14 -2.67 -1.58; H -0.37 3.09 -0.35; C -2.37 0.62 2.06; Si -0.43 -1.41 -2.86; H -2.11 -2.46 -0.16; H 1.27 0.78 3.02; C 3.40 -1.08 0.28"}, "cell 3": {"from_its_crystal_eV": 4.5, "charge_correction_in_that_eV": 1.1, "film's_bonds_changed": "none", "neighbours_Å": "H 2.18, H 2.23, C 2.60", "cell's_moment_μB": 0, "lowest_empty_level": {"over_the_film's_valence_edge_eV": 0.44, "share_on_the_guest": 0.37}, "atoms_within_3.6_Å_of_the_guest_xyz": "H 0.64 0.60 -2.00; H -1.16 -1.19 -1.48; H -1.99 -0.31 1.32; H 0.15 -0.61 2.41; C 2.27 -1.24 0.28; H 1.42 1.59 1.96; C -0.33 -2.89 0.48; Si 1.25 -2.41 1.40; Si -0.70 -2.67 -1.32; H -1.22 -2.63 1.05; Si 3.17 0.46 0.41; C 0.79 -1.38 2.89; Si 1.72 1.66 -2.31; C 2.43 1.14 2.00; H -3.11 0.86 -0.94; H -0.13 3.02 -1.66; Si 2.39 -2.19 -1.32"}}}}, "charges_with_no_value": {"+3": "In r²SCAN a hole lies in the film, or in a new bond between its anions, in most or all of the cells."}, "doubts": ["Some of these results are doubtful; see the notes after them."], "notes_on_the_results": {"doubts": ["No lower charge than the stablest was tried."]}, "run_times": ["the guest's starting places, by geometry alone, 3 runs: 16 to 23 s each on 4 vCPUs (AMD EPYC 9755).", "relaxations with a learned potential, and not DFT, 24 runs (145 atoms): 3 to 34 s each on one shared H100.", "relaxations at each charge, in r²SCAN at the searches' cutoff, in our DFT code, 3 runs (145 atoms): 76 to 98 s each on one H100.", "single points in r²SCAN, then r²SCAN+rVV10, then PBEsol, with the search for lower states, in our DFT code, 12 runs (144 to 145 atoms): 31 to 367 s each on 8 vCPUs (AMD EPYC, AMD EPYC 9755).", "single points in HSE06, then DD-PBE0, with the search for lower states, in our DFT code, 3 runs (144 atoms): 13 to 19 s each on one H200.", "relaxations of the film with the guest taken out, in r²SCAN at the searches' cutoff, in our DFT code, 3 runs (144 atoms): 254 to 382 s each on 4 vCPUs (AMD EPYC 9755).", "single points in HSE06, then DD-PBE0, with the search for lower states, in our DFT code, 9 runs (145 atoms): 13 to 69 s each on one H100.", "relaxations at each charge, in r²SCAN at the searches' cutoff, in our DFT code, 3 runs (145 atoms): 108 to 283 s each on 4 vCPUs (AMD EPYC 9755).", "the free atom in r²SCAN, in our DFT code (1 atoms): 520 s on 8 vCPUs (AMD EPYC).", "the free atom in r²SCAN+rVV10, in our DFT code (1 atoms): 533 s on 8 vCPUs (AMD EPYC).", "the free atom in PBEsol, in our DFT code (1 atoms): 472 s on 8 vCPUs (AMD EPYC).", "the free atom in HSE06, in our DFT code (1 atoms): 110 s on 8 vCPUs (AMD EPYC).", "the free atom in DD-PBE0, in our DFT code (1 atoms): 127 s on 8 vCPUs (AMD EPYC).", "the guest's own crystal, relaxed in r²SCAN, in our DFT code (1 atoms): 16 s on 8 vCPUs (AMD EPYC).", "the guest's own crystal, relaxed in r²SCAN+rVV10, in our DFT code (1 atoms): 16 s on 8 vCPUs (AMD EPYC).", "the guest's own crystal, relaxed in PBEsol, in our DFT code (1 atoms): 12 s on 8 vCPUs (AMD EPYC)."]}